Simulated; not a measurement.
{"formula": "La3N2Br3", "space_group": "Cmcm", "property": "electric field gradients and quadrupole couplings", "method": {"name": "r²SCAN+rVV10", "program": "dft", "known_error": "In our tests on 74 crystals, 83 quadrupole couplings of various elements lay typically 10% from the measured ones, and within 25% four times in five, though small ones can be far off."}, "notes": ["The gradients are for atoms at rest. Vzz is the tensor's principal value of largest size. A coupling is the size of eQVzz/h, for the isotope's tabulated quadrupole moment Q (Stone, IAEA, INDC(NDS)-0833, 2021). A site's number counts its element's sites in the structure's order.", "The remaining notes are on the crystal's structure and ground state.", "The gap in r²SCAN+rVV10 is typically 20 to 30% too narrow, by our tests."], "caution": "Some of these results are doubtful; see the notes after them.", "values": {"sites": {"La1": {"Vzz_1e21_V_per_m2": -36.1, "asymmetry": 0.39, "isotope": "139La", "quadrupole_coupling_size_MHz": 180, "highest_NQR_line_MHz": 37.9}, "La2": {"Vzz_1e21_V_per_m2": 12.7, "asymmetry": 0.37, "isotope": "139La", "quadrupole_coupling_size_MHz": 63.2, "highest_NQR_line_MHz": 13.4}, "N": {"Vzz_1e21_V_per_m2": -0.75, "asymmetry": 0.83, "isotope": "14N", "quadrupole_coupling_size_MHz": 0.371, "highest_NQR_line_MHz": 0.355}, "Br1": {"Vzz_1e21_V_per_m2": 9.42, "asymmetry": 0.33, "Vzz_axis": "along b", "isotope": "79Br", "quadrupole_coupling_size_MHz": 70.3, "highest_NQR_line_MHz": 35.8}, "Br2": {"Vzz_1e21_V_per_m2": -9.44, "asymmetry": 0.19, "Vzz_axis": "at 39° to its shortest bond (to La)", "isotope": "79Br", "quadrupole_coupling_size_MHz": 70.5, "highest_NQR_line_MHz": 35.5}}}, "structure": {"cell": {"a": 4.026, "b": 14.054, "c": 13.855}, "sites": [["La", "4c", 0, 0.2105, 0.25], ["La", "8f", 0, 0.1514, 0.5354], ["N", "8f", 0, 0.2656, 0.0873], ["Br", "4c", 0, 0.8721, 0.25], ["Br", "8f", 0, 0.4441, 0.6211]], "relaxed_in": "r²SCAN+rVV10", "starting_structure": "a calculated one from the Alexandria database"}, "ground_state": {"method": "r²SCAN+rVV10", "program": "dft", "energy_above_hull_meV_per_atom": 78, "magnetic_order": "none"}, "notes_on_the_results": {"notes": ["By Löwdin's projections, Br1's p orbital along the axis of Vzz holds 1.74 electrons, and the two across it 1.76 each on average; Br2's p orbital along the axis of Vzz holds 1.84 electrons, and the two across it 1.80 each on average. These counts move charge from anions to cations, so they compare only between sites with like neighbours, and to about 0.03 electron. In our tests an imbalance of under 0.2 electron followed the gradient poorly.", "Where the asymmetry is near 1, Vzz's sign and axis say little.", "The remaining notes are on the crystal's structure and ground state.", "The crystal's strongest bonds, judged by their lengths, formed layers before its relaxation, and now form a three-dimensional network.", "The crystal lies 78 meV per atom above another structure of this formula, one from our own calculations in space group Cmcm too but with its atoms arranged differently."]}, "run_times": {"this_property": ["r²SCAN+rVV10 single point with electric field gradients (16 atoms, 96 k-points): 31 s on 4 vCPUs (Intel Xeon).", "r²SCAN+rVV10 single point (16 atoms, 96 k-points): 47 s on 4 vCPUs (Intel Xeon).", "Together these used 5.2 vCPU-minutes."]}}